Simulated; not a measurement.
{"material": "amorphous Hf₆₁Ta₃₉ oxide", "nominal_atomic_percent": {"Hf": 19.09, "O": 68.7, "Ta": 12.21}, "how_its_cells_were_made": "The learned potential PET-MAD-S 1.6 cooled 6 melts of about 99 atoms (starting temperature 4400 to 4500 K) at 98 to 99 K/ps, with its pressure corrected to DFT's, to 45% of their starting temperature, and then to 300 K in a few ps. VASP, in r²SCAN+rVV10 without spin, then relaxed each glass's atoms and volume at 0 K. Springs kept the hot anions from pairing. So fast a quench leaves more disorder than a real glass has, and the composition may really crystallise or unmix.", "cell": "Number 3 of 6. One cell's values scatter about the glass's.", "atoms_in_the_cell": {"Hf": 19, "O": 68, "Ta": 12}, "structure": {"method": "A learned potential's quench, last relaxed in r²SCAN+rVV10 by our DFT code.", "cubic_cell_side_angstrom": 10.626, "positions_angstrom": {"Hf": [[1.14, 3.73, 0.0], [0.26, 10.58, 10.34], [7.14, 3.94, 4.33], [5.54, 0.99, 3.04], [5.63, 2.25, 8.15], [3.71, 3.5, 5.25], [9.79, 6.05, 8.23], [9.8, 7.54, 0.61], [9.2, 2.64, 8.66], [9.25, 0.7, 3.1], [8.42, 9.53, 8.11], [1.82, 1.42, 7.79], [3.41, 9.19, 5.55], [2.21, 9.69, 2.02], [4.01, 1.01, 0.11], [1.61, 1.13, 4.42], [3.88, 3.64, 2.07], [7.02, 7.08, 6.29], [0.23, 5.15, 2.83]], "O": [[9.38, 7.75, 7.08], [9.02, 5.73, 1.54], [2.38, 9.95, 3.98], [7.17, 4.78, 0.12], [3.08, 8.1, 7.36], [2.87, 7.76, 1.79], [0.98, 4.14, 4.37], [9.39, 0.44, 1.09], [3.61, 1.64, 8.68], [4.72, 9.91, 7.11], [0.71, 0.6, 2.67], [6.01, 1.22, 9.91], [10.13, 4.31, 9.32], [4.33, 5.33, 1.01], [4.78, 10.57, 4.68], [2.35, 4.96, 9.45], [5.43, 2.95, 3.83], [4.53, 9.71, 9.88], [8.78, 6.79, 9.76], [0.48, 9.02, 1.07], [6.98, 0.13, 1.9], [7.63, 5.74, 7.67], [10.33, 3.56, 1.47], [7.81, 9.08, 5.88], [6.63, 8.4, 7.94], [6.88, 4.89, 2.51], [2.83, 2.71, 0.54], [2.3, 2.35, 6.05], [10.25, 1.68, 4.62], [4.11, 10.58, 1.95], [7.04, 0.62, 7.35], [3.39, 7.3, 9.69], [5.12, 2.67, 6.32], [4.97, 6.45, 7.92], [3.2, 7.48, 4.48], [5.62, 7.24, 2.53], [7.19, 0.67, 4.44], [2.15, 0.2, 0.38], [10.04, 10.16, 6.98], [6.07, 6.89, 10.21], [1.55, 10.22, 8.68], [0.88, 8.23, 5.67], [9.42, 9.51, 3.83], [9.07, 0.67, 9.15], [5.46, 8.09, 5.35], [10.61, 7.05, 3.43], [0.67, 1.99, 9.6], [4.97, 4.04, 8.92], [7.93, 2.48, 2.74], [10.57, 2.45, 7.15], [5.14, 2.22, 1.41], [3.06, 5.02, 6.55], [7.33, 3.37, 8.44], [10.16, 5.07, 6.53], [3.01, 2.34, 3.57], [7.59, 9.52, 10.0], [3.87, 4.99, 3.75], [1.94, 10.52, 6.33], [9.19, 4.36, 3.8], [8.34, 2.51, 0.05], [1.05, 6.91, 8.11], [8.33, 6.76, 4.84], [2.03, 4.71, 1.79], [8.22, 3.22, 5.83], [6.01, 5.52, 5.2], [0.76, 6.24, 0.54], [8.05, 7.99, 1.56], [10.16, 8.9, 9.28]], "Ta": [[6.35, 5.26, 9.05], [8.37, 3.82, 1.44], [0.72, 8.94, 7.47], [6.94, 6.55, 1.28], [2.78, 6.36, 0.62], [9.77, 8.0, 4.83], [4.77, 6.64, 4.07], [10.09, 3.53, 5.49], [4.77, 8.52, 8.55], [6.39, 10.31, 5.84], [7.6, 0.53, 0.18], [2.9, 6.12, 8.01]]}}, "density": {"method": "The volume that VASP's r²SCAN+rVV10 gave after the learned potential's quench.", "known_error": "It was 4% from the measured density (root mean square) in 45 oxide glasses and dense films.", "g_per_cm3": 9.2}, "thermal_conductivity": {"method": "Calculated by the harmonic theory of Allen and Feldman, in r²SCAN+rVV10 without spin, by our plane-wave PAW DFT code. That relaxed the cell's atoms again at its volume, to 0.003 eV/Å, and found its force constants by perturbation theory, at 500 eV and Γ. They were interpolated to 4×4×4 wavevectors, with the long-ranged forces of the Born charges. A mode's diffusivity sums its couplings to the others by the heat flux, and we gave that sum's delta function a Gaussian's standard deviation of 1.2 meV, which is four spacings of the lower half of the modes. The modes have Bose–Einstein statistics, and the structure is frozen at every temperature. Anharmonicity, the long free paths of sound waves, any electrons' heat and a film's interfaces are left out.", "known_error": "It usually reads low, and it failed its check on films. For about 55 bulk oxide glasses at room temperature, it gave a median 0.8 of the measured value, and 0.65 to 1.1 for eight in ten. About a quarter of those were measured as diffusivities, which we multiplied by our own heat capacities. For 19 oxide and nitride films the median was 0.8 too, but that range was 0.5 to 1.6, and it predicted the changes between one laboratory's films no better than assuming none. In–Zn and In–Ga–Zn oxides read 0.45 to 0.75, and no oxide of Hf or Zr could be checked. Other temperatures are nearly unchecked, and the cold values can be much lower still, as Si₃N₄'s was at 100 K.", "cautions": ["Some of these results are doubtful; see the notes after them."], "at_300_k_w_per_m_k": 0.791, "along_x_y_and_z_at_300_k_w_per_m_k": [0.744, 0.771, 0.859], "by_temperature_w_per_m_k": {"100 K": 0.39, "150 K": 0.534, "200 K": 0.645, "250 K": 0.729, "300 K": 0.791, "400 K": 0.871, "500 K": 0.917, "600 K": 0.945}, "notes_on_the_results": {"cautions": ["In this cell, some interpolated modes away from Γ are imaginary, and are left out."]}}, "dielectric_response": {"method": "Perturbation theory in r²SCAN+rVV10 by our DFT code, on a shifted 2×2×2 mesh, with the ions' part from the harmonic modes at Γ. One soft mode can dominate that part in a cell.", "known_error": "These weren't themselves checked against measurements. In 356 oxide cells both constants were a median 2% above those of a method in VASP, whose static constant erred by about 25% against measured oxides. That one was 1.6 to 1.8 times too high for five of nine films with much La or Zr, and only 0.4 to 0.6 of the four highest measured constants, those of Nb₂O₅, SrTa₂O₆, LaLuO₃ and a bismuth borate.", "electronic_dielectric_constant": 4.53, "static_dielectric_constant": 23.6, "mean_born_charges_e": {"Hf": 5.19, "O": -2.46, "Ta": 5.71}}, "run_times": ["r²SCAN+rVV10 relaxation, perturbation theory with a field and Allen–Feldman sums in our DFT code (99 atoms): 627 s on 16 vCPUs (AMD EPYC)."]}